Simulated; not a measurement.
{"formula": "CaSnP4O12", "space_group": "C2/c", "property": "effective masses", "method": {"name": "r²SCAN without spin–orbit coupling or phonons, as the bare bands' conductivity masses, averaged over each edge's carriers at 300 K", "program": "The DFT code and BoltzTraP2 26.3.1"}, "notes": ["A carrier's mass is the harmonic mean over directions.", "The distance to the next band is the least at one k-point, among the states within 0.1 eV of the edge.", "Spin–orbit coupling on its heavy atoms can change the masses markedly.", "Values are capped at 50 mₑ. A heavier mass is only rough, and the interpolation's noise can make it far too light.", "Coordinates of k are in the reciprocal axes of the conventional cell.", "The remaining notes are on the crystal's structure and ground state.", "The gap in r²SCAN is typically 20 to 30% too narrow, by our tests.", "With spin–orbit coupling a gap in r²SCAN is usually too narrow, so it needn't be nearer the real one than the gap without."], "caution": "Some of these results are doubtful; see the notes after them.", "structure": {"cell": {"a": 12.966, "b": 8.77, "c": 11.066, "beta": 120.53}, "sites": [["Ca", "4e", 0, 0.5278, 0.25], ["Sn", "4c", 0.25, 0.25, 0], ["P", "8f", 0.005, 0.231, 0.4781], ["P", "8f", 0.184, 0.0058, 0.6799], ["O", "8f", 0.0322, 0.2687, 0.9165], ["O", "8f", 0.0429, 0.3562, 0.4205], ["O", "8f", 0.1021, 0.1424, 0.1523], ["O", "8f", 0.1069, 0.1029, 0.5395], ["O", "8f", 0.2065, 0.4555, 0.8232], ["O", "8f", 0.1995, 0.0849, 0.8058]], "relaxed_in": "r²SCAN", "starting_structure": "a calculated one from the Materials Project"}, "values": {"electron_mass_mₑ": 2.9, "electron_masses_by_direction_mₑ": {"at 8° from a": 1.5, "along b": 4.9, "at 8° from the normal to the ab plane": 6.2}, "electron_density_of_states_mass_mₑ": 5.2, "effective_density_of_conduction_states_at_300_K_per_cm3": 2.9e+20, "conduction_bottom_at": "zone-boundary point k = (0.5, 0.5, −0.5)", "distance_to_the_next_conduction_band_eV": 0.0, "hole_mass_mₑ": 3.1, "hole_masses_by_direction_mₑ": {"along c": 1.8, "along b": 2.6, "normal to the bc plane": "over 50"}, "hole_density_of_states_mass_mₑ": 5.4, "effective_density_of_valence_states_at_300_K_per_cm3": 3.1e+20, "valence_top_at": "Γ", "distance_to_the_next_valence_band_eV": 0.14}, "ground_state": {"method": "r²SCAN", "program": "dft", "energy_above_hull_meV_per_atom": 56, "magnetic_order": "none"}, "notes_on_the_results": {"notes": ["Holes, whose edge lies at Γ: 1.76 mₑ along c, 2.61 along b and 180 normal to the bc plane, with a harmonic mean of 3.13. Their density-of-states mass, with all bands and valleys, is 5.36 mₑ. At the edge's own wavevector, the next band lies 0.39 eV lower. Among the states within 0.1 eV of the edge, that vertical distance falls to about 0.14 eV.", "HSE06 puts the valence top at zone-boundary point k = (1, 0, 0), so the holes' masses may differ from these.", "The remaining notes are on the crystal's structure and ground state.", "The crystal's relaxation moved far from the starting structure."], "on_the_method": {"known_error": "We have no test on bands as narrow as its holes', whose masses depend strongly on the functional, and whose real carriers often hop as small polarons, while in our tests the electrons' masses of 12 semiconductors were 8% off HSE06's."}}, "run_times": {"this_property": ["r²SCAN single point with band energies, 6 runs (36 atoms, 18 k-points): from 24 s (bands at 37 k-points) to 1.8 min (bands at 320 k-points) on 16 vCPUs (AMD EPYC), summing to 6.5 min.", "BoltzTraP2, band interpolation and Boltzmann transport (36 atoms, 6 bands, 565 irreducible k-points): 20 s on 4 vCPUs (AMD EPYC).", "Together these used 1.7 vCPU-hours."]}}